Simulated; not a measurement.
{"formula": "Nb2Co3Ge", "space_group": "P6_3/mmc", "property": "electric field gradients and quadrupole couplings", "method": {"name": "r²SCAN", "program": "dft", "known_error": "In our tests on 74 crystals, none a known magnet or with a U, 83 quadrupole couplings lay typically 10% from the measured ones, but small ones can be far off, and in four salts with nearly degenerate d orbitals Fe's Mössbauer splittings were mostly 1.6 to 3 times too large."}, "notes": ["The gradients are for atoms at rest. Vzz is the tensor's principal value of largest size. A coupling is the size of eQVzz/h, for the isotope's tabulated quadrupole moment Q (Stone, IAEA, INDC(NDS)-0833, 2021).", "The gradients are those of the magnetic state, whose order, uneven filling of the orbitals or slight distortion can give a site a gradient or an asymmetry that the structure's symmetry forbids. Where it makes a site's atoms differ, the largest is given. An NQR line leaves out the hyperfine field of that order, which would split it.", "The remaining notes are on the crystal's structure and ground state.", "r²SCAN puts the magnetic metals Cr, Fe and Co too low in energy beside many of their compounds, so one that has been made can seem unstable, most of all where that element is among its competing phases.", "r²SCAN can give a metal moments that are too large, or that the real one lacks, and can choose the wrong order."], "caution": "Some of these results are doubtful; see the notes after them.", "values": {"sites": {"Nb": {"Vzz_1e21_V_per_m2": -4.81, "asymmetry": 0.0, "Vzz_axis": "along c (towards a neighbouring Nb)", "isotope": "93Nb", "quadrupole_coupling_size_MHz": 37.2, "highest_NQR_line_MHz": 6.2}, "Co": {"Vzz_1e21_V_per_m2": -3.19, "asymmetry": 0.26, "isotope": "59Co", "quadrupole_coupling_size_MHz": 32.4, "highest_NQR_line_MHz": 6.91}, "Ge": {"Vzz_1e21_V_per_m2": 1.01, "asymmetry": 0.0, "isotope": "73Ge", "quadrupole_coupling_size_MHz": 4.76, "highest_NQR_line_MHz": 0.794}}}, "structure": {"cell": {"a": 4.839, "c": 8.08}, "sites": [["Nb", "4f", "1/3", "2/3", 0.0694], ["Co", "6h", 0.8268, 0.6536, 0.25], ["Ge", "2a", 0, 0, 0]], "relaxed_in": "r²SCAN", "starting_structure": "a calculated one from the Materials Project"}, "ground_state": {"method": "r²SCAN", "program": "dft", "energy_above_hull_meV_per_atom": 53, "magnetic_order": "ferromagnetic"}, "notes_on_the_results": {"notes": ["By Löwdin's projections, Nb's d orbitals hold 4.44 electrons, and dxy + dx²−y² − (dxz + dyz)/2 − dz² is −0.07, with z along the axis of Vzz. These counts move charge from anions to cations, so they compare only between sites with like neighbours, and to about 0.03 electron. A positive imbalance makes Vzz more positive, but uneven p orbitals, which aren't counted, often outweigh it.", "At Co and Ge, a coarser mesh of k-points may change the gradient by up to a quarter, or by 0.04 × 10²¹ V/m² where it is small."]}, "run_times": {"this_property": ["r²SCAN single point with electric field gradients, 2 runs (12 atoms, spin-polarised): 21 s (600 k-points) and 37 s (1,352 k-points) on 16 vCPUs (AMD EPYC).", "r²SCAN single point (12 atoms, 600 k-points, spin-polarised): 32 s on 16 vCPUs (AMD EPYC).", "Together these used 24 vCPU-minutes."]}}